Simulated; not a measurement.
{"formula": "La3Cu3Bi4", "space_group": "I-43d", "property": "band gap under pressure", "method": {"name": "r²SCAN+rVV10, from cells of slightly less and more volume with the shape and atoms relaxed, at 0 K", "program": "dft", "known_error": "In our tests of r²SCAN on nine mostly stiff crystals without moments, the gap's dE/d ln V was on average 1.0 eV from the measured one and its dE/dP 7 meV per GPa, though a soft crystal's error per GPa can be many times that."}, "notes": ["The remaining notes are on the crystal's structure and ground state.", "The ground state's band edges weren't searched for again with spin–orbit coupling, so its gap with that may be too wide. The ground state's two gaps alone don't show whether spin–orbit coupling has inverted the bands.", "With spin–orbit coupling a gap in r²SCAN+rVV10 is usually too narrow, unless the bands are inverted, so it needn't be nearer the real one than the gap without."], "caution": "Some of these results are doubtful; see the notes after them.", "values": {"gap_slope_with_pressure_meV_per_GPa": 1.5, "gap_slope_with_log_volume_eV": -0.11, "least_direct_gap_slope_with_log_volume_eV": -0.63, "hydrostatic_bulk_modulus_GPa": 70.5}, "structure": {"cell": {"a": 10.024}, "sites": [["La", "12a", 0.375, 0, 0.25], ["Cu", "12b", 0.875, 0, 0.25], ["Bi", "16c", 0.0805, 0.0805, 0.0805]], "relaxed_in": "r²SCAN+rVV10", "starting_structure": "a calculated one from the Materials Project"}, "ground_state": {"method": "r²SCAN+rVV10", "program": "dft", "energy_above_hull_meV_per_atom": 8, "band_gap_eV": 0.45, "band_gap_with_spin_orbit_eV": 0.24, "magnetic_order": "none"}, "notes_on_the_results": {"notes": ["With 2% less and more volume (steps of 0.02 in ln V), and the shape and atoms relaxed, the pressure changes by +1.48 and −1.34 GPa, which is a bulk modulus of 70.5 GPa.", "The r²SCAN+rVV10 gap changes by +1 meV when squeezed and by −3 meV when stretched, so dE/d ln V is −0.11 eV and dE/dP is 1.5 meV per GPa. The two sides differ, so that slope is rough.", "The least direct gap changes by +11 meV when squeezed and by −14 meV when stretched, so its dE/d ln V is −0.63 eV and its dE/dP is 9.0 meV per GPa.", "A slope of under 1 eV in the volume is within the method's error, so even its sign is unsure.", "Spin–orbit coupling may invert the bands, and these values, which leave it out, could then be far off.", "The remaining notes are on the crystal's structure and ground state.", "In r²SCAN+rVV10, a gap as narrow as this crystal's is often half the real one, or less."]}, "run_times": {"this_property": ["r²SCAN+rVV10 relaxation in a fixed cell, 3 runs (20 atoms, 5×5×5 k-mesh): from 18 s (1 step) to 31 s (3 steps) on 16 vCPUs (AMD EPYC), summing to 72 s.", "r²SCAN+rVV10 single point with band energies, 3 runs (20 atoms, 4×4×4 k-mesh): from 15 s to 16 s (both of those: bands at 9 k-points) on 16 vCPUs (AMD EPYC), summing to 46 s.", "Together these used 31 vCPU-minutes."]}}